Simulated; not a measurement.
{"material": "amorphous SiO₂/largely crystalline HfO₂ with an oxide layer of 75% Rb and 25% Mg", "family": "dipole layers between amorphous silica and largely crystalline hafnia", "design": {"dopant": "Rb", "codopant": "Mg", "share": 25}, "added_cations_1e14_per_cm2": {"Mg": 1.81, "Rb": 5.44}, "method": "Learned potentials made this structure. NEP89 quenched the two films, and PET-MAD relaxed them, and then, with every mass set to 25 u, melted the middle of the stack at 5000 K, held it at 3200 K for 4.5 ps, cooled it to 1400 K in 9 ps and then to 100 K, and relaxed it. r²SCAN at 500 eV (PAW, Γ point, dipole correction) then relaxed it for up to 12 steps, towards 0.12 eV/Å. Atoms tagged 0 stayed where the potentials put them, and those tagged 2 moved as one body. The undoped stacks' and crystalline oxides' values were calculated beforehand in the DFT code, with the same PAW files. A threshold shift is the vacuum step of a blank, which is the same stack with a layer of HfO₂, less this stack's.", "check_against_measurements": "This method missed its check: for six elements, differences between mean shifts were 0.32 V off, where 0.25 was allowed and predicting no change gives 0.44. That supports a large change's direction, and not its size. The other quantities are unchecked. No measured shift was compared for Rb.", "limits": "There is no silicon channel, gate metal or fixed charge, and the layer was put at the interface by hand. The potentials have no explicit long-range electrostatics. PET-MAD's energies favour large dipoles more than r²SCAN's do, so it probably exaggerates differences between layers. The slab's free faces can set its gap. The melt's height is fixed by an assumed volume for each oxide, which the added thickness mostly repeats.", "note": "This is one small glass. Its step scatters from glass to glass by 0.6 to 1.2 V, depending on the layer, so only the mean of many is a prediction. A state's shares are as the DFT code divides it among the atoms, and another division would give other shares.", "zero_of_the_shifts": "The blank only adds HfO₂ to HfO₂, which should shift nothing, yet its vacuum step lies 0.26 ± 0.05 V from that of the stack with no layer, for an unknown cause. So the zero of these shifts is unsure by about that much, and those from the blank were mostly more negative than the measured ones.", "threshold_shift_of_all_cells_V": {"mean": -1.719, "standard_error": 0.12, "cells": 122, "mean_from_the_stack_with_no_layer": -1.463}, "r2SCAN": {"vacuum_step_hafnia_less_silica_eV": 0.749, "slab_gap_eV": 2.662, "highest_filled_state_shares": {"Si": 0.0, "O": 0.93, "Hf": 0.05, "Rb": 0.01, "Mg": 0.01}, "lowest_empty_state_shares": {"Si": 0.28, "O": 0.65, "Hf": 0.0, "Rb": 0.06, "Mg": 0.0}, "threshold_shift_V": -2.229, "largest_force_left_eV_per_angstrom": 0.099, "dopants": {"Mg": {"effective_coordination_number": 3.81, "oxygen_bond_angstrom": 1.971, "share_of_its_oxygens_on_Si": 0.43, "share_of_its_oxygens_on_Hf": 0.57}, "Rb": {"effective_coordination_number": 4.99, "oxygen_bond_angstrom": 2.86, "share_of_its_oxygens_on_Si": 0.44, "share_of_its_oxygens_on_Hf": 0.59}}, "Si_O_Si_bridges": 46, "oxygens_on_one_Si": 4, "O_O_bonds": 0}, "structure_from_the_learned_potentials": {"cell_angstrom": [10.5, 10.5, 29.0], "elements": "Si O Si O O O O O O Si O O Si O O O Si O O O Si O O O Si O O O O O Si O Si Si Si Si Si Si O O O O O Si Si O O O Si O O Si O Si Si O O Si O Si O O O O Si O O O O O Si O O Hf O O O O O O O O Hf Hf O Hf O O Hf O O O O O O O O O Hf Hf Hf Hf Hf Hf Hf O Hf O O O O O Hf Hf Hf Hf O O O Hf O O O Hf O O O Hf O O O O O Hf Hf O O O O Hf O Hf O O Rb O Mg Rb O Rb Rb Rb O O Rb O Mg", "tags": "0010100110000100011111110000010100001110001101101101011001100100011011102112212211121121212121122212121112211112112122112222112222121221121212211111111111111", "positions_angstrom": [[4.132, 8.754, 5.901], [2.688, 8.373, 5.2], [1.338, 10.499, 11.666], [7.721, 10.191, 6.263], [7.695, 7.526, 12.482], [3.812, 10.216, 6.509], [1.936, 1.716, 6.02], [3.89, 2.946, 10.162], [5.051, 7.15, 12.357], [5.612, 3.394, 6.613], [0.353, 2.418, 8.11], [10.269, 0.332, 6.616], [8.254, 7.881, 8.437], [9.398, 2.601, 10.291], [8.756, 3.938, 7.872], [3.432, 5.638, 8.32], [9.342, 2.672, 8.703], [2.832, 2.523, 13.527], [2.515, 6.576, 12.019], [4.993, 0.64, 9.93], [4.039, 6.61, 11.235], [6.492, 3.438, 10.842], [10.279, 0.659, 11.807], [1.24, 6.532, 9.855], [0.407, 1.832, 6.571], [3.043, 1.366, 8.289], [9.001, 9.326, 8.42], [4.945, 4.82, 6.19], [0.233, 7.231, 5.521], [1.19, 8.92, 11.256], [9.237, 6.753, 5.959], [3.607, 7.583, 9.97], [8.638, 3.799, 6.245], [2.546, 6.866, 8.944], [3.883, 5.871, 6.765], [1.753, 7.31, 6.047], [1.168, 7.291, 11.308], [5.87, 0.349, 11.283], [4.871, 0.934, 12.446], [9.83, 2.774, 5.744], [2.514, 5.866, 5.869], [5.71, 3.415, 8.218], [8.53, 2.681, 12.59], [3.531, 1.051, 13.479], [7.04, 8.724, 6.043], [7.487, 0.789, 11.221], [2.252, 0.047, 12.995], [8.46, 1.379, 8.225], [5.242, 3.827, 9.856], [2.229, 0.88, 10.608], [4.424, 7.41, 6.789], [8.6, 6.707, 11.422], [5.634, 8.903, 5.239], [7.398, 3.891, 12.191], [8.906, 1.562, 11.472], [9.16, 6.843, 7.582], [8.917, 5.226, 5.532], [3.558, 1.392, 9.788], [8.226, 7.287, 9.946], [3.354, 1.25, 6.721], [6.888, 8.104, 7.565], [10.195, 6.874, 11.863], [7.098, 3.296, 5.948], [4.581, 2.198, 6.209], [8.854, 0.055, 7.375], [4.008, 0.682, 14.943], [6.015, 9.246, 11.297], [1.863, 7.658, 7.666], [8.302, 5.133, 11.582], [4.707, 5.268, 10.554], [6.233, 8.294, 12.587], [8.114, 7.74, 5.297], [9.188, 1.513, 23.746], [7.01, 1.467, 18.094], [8.328, 4.925, 20.073], [6.379, 1.511, 23.796], [9.189, 5.015, 23.744], [7.636, 6.85, 18.29], [1.449, 3.262, 21.985], [3.945, 8.512, 23.747], [6.023, 8.776, 16.62], [10.446, 6.055, 18.22], [2.751, 3.043, 15.558], [10.484, 10.26, 23.373], [1.673, 4.706, 15.939], [4.035, 3.418, 19.596], [3.94, 1.518, 23.742], [5.186, 5.305, 19.365], [7.817, 1.513, 22.273], [5.786, 2.966, 18.77], [3.98, 6.761, 21.788], [8.115, 10.205, 18.033], [9.195, 8.514, 23.747], [2.955, 3.255, 17.933], [5.681, 0.169, 18.884], [3.936, 5.016, 23.748], [6.378, 5.011, 23.798], [3.974, 3.269, 21.787], [6.935, 4.791, 18.387], [5.234, 6.762, 23.373], [6.701, 8.753, 18.412], [2.568, 5.013, 22.271], [9.456, 3.013, 19.744], [9.245, 6.919, 19.604], [3.777, 6.793, 19.644], [6.7, 3.262, 21.984], [10.486, 6.762, 23.369], [0.081, 0.141, 17.898], [6.753, 1.486, 16.097], [0.207, 1.402, 20.042], [7.997, 8.592, 20.178], [9.226, 3.261, 21.79], [1.616, 5.006, 17.927], [1.495, 1.476, 18.266], [7.816, 5.013, 22.273], [3.902, 10.12, 19.628], [9.228, 10.261, 21.789], [1.13, 5.013, 23.794], [8.28, 3.125, 18.091], [9.55, 10.214, 19.582], [1.129, 1.511, 23.8], [6.386, 8.514, 23.799], [6.703, 10.261, 21.981], [5.229, 3.263, 23.371], [5.079, 8.288, 19.453], [6.968, 4.82, 16.472], [6.704, 6.764, 21.986], [5.236, 10.261, 23.371], [1.453, 10.263, 21.985], [3.979, 10.259, 21.79], [10.467, 8.456, 19.558], [9.229, 6.764, 21.787], [0.467, 3.408, 18.518], [2.572, 8.514, 22.273], [2.565, 1.513, 22.274], [3.078, 1.588, 20.101], [2.644, 4.979, 20.08], [1.455, 6.764, 21.979], [2.942, 6.536, 17.885], [10.48, 3.261, 23.373], [4.479, 3.759, 15.699], [7.821, 8.513, 22.274], [1.136, 8.511, 23.796], [2.716, 8.501, 20.201], [9.563, 3.852, 15.796], [2.871, 10.494, 18.054], [6.253, 3.369, 15.326], [1.398, 3.774, 11.516], [6.662, 4.165, 13.544], [7.881, 7.11, 15.393], [4.428, 6.452, 15.478], [1.39, 8.523, 17.072], [1.329, 1.82, 16.282], [6.179, 9.057, 13.949], [9.535, 0.413, 15.482], [8.084, 1.468, 20.089], [5.672, 10.289, 15.441]]}, "structure_after_r2SCAN": {"cell_angstrom": [10.5, 10.5, 29.0], "elements": "Si O Si O O O O O O Si O O Si O O O Si O O O Si O O O Si O O O O O Si O Si Si Si Si Si Si O O O O O Si Si O O O Si O O Si O Si Si O O Si O Si O O O O Si O O O O O Si O O Hf O O O O O O O O Hf Hf O Hf O O Hf O O O O O O O O O Hf Hf Hf Hf Hf Hf Hf O Hf O O O O O Hf Hf Hf Hf O O O Hf O O O Hf O O O Hf O O O O O Hf Hf O O O O Hf O Hf O O Rb O Mg Rb O Rb Rb Rb O O Rb O Mg", "tags": "0010100110000100011111110000010100001110001101101101011001100100011011102112212211121121212121122212121112211112112122112222112222121221121212211111111111111", "positions_angstrom": [[4.132, 8.754, 5.901], [2.688, 8.373, 5.2], [1.343, 10.431, 11.612], [7.721, 10.191, 6.263], [7.7, 7.455, 12.439], [3.812, 10.216, 6.509], [1.936, 1.716, 6.02], [3.909, 2.915, 10.17], [5.053, 7.161, 12.335], [5.612, 3.394, 6.613], [0.353, 2.418, 8.11], [10.269, 0.332, 6.616], [8.254, 7.881, 8.437], [9.409, 2.577, 10.281], [8.756, 3.938, 7.872], [3.432, 5.638, 8.32], [9.342, 2.672, 8.703], [2.739, 2.316, 13.444], [2.514, 6.573, 11.987], [5.017, 0.606, 9.859], [4.044, 6.604, 11.226], [6.516, 3.418, 10.812], [10.29, 0.606, 11.75], [1.244, 6.484, 9.825], [0.407, 1.832, 6.571], [3.043, 1.366, 8.289], [9.001, 9.326, 8.42], [4.945, 4.82, 6.19], [0.233, 7.231, 5.521], [1.151, 8.876, 11.121], [9.237, 6.753, 5.959], [3.614, 7.579, 9.952], [8.638, 3.799, 6.245], [2.546, 6.866, 8.944], [3.883, 5.871, 6.765], [1.753, 7.31, 6.047], [1.162, 7.258, 11.27], [5.876, 0.275, 11.226], [4.83, 0.829, 12.356], [9.83, 2.774, 5.744], [2.514, 5.866, 5.869], [5.71, 3.415, 8.218], [8.545, 2.629, 12.561], [3.504, 0.891, 13.432], [7.04, 8.724, 6.043], [7.487, 0.756, 11.181], [2.271, -0.165, 12.922], [8.46, 1.379, 8.225], [5.248, 3.809, 9.868], [2.244, 0.838, 10.584], [4.424, 7.41, 6.789], [8.616, 6.649, 11.393], [5.634, 8.903, 5.239], [7.43, 3.853, 12.164], [8.913, 1.513, 11.446], [9.16, 6.843, 7.582], [8.917, 5.226, 5.532], [3.578, 1.363, 9.79], [8.237, 7.253, 9.922], [3.354, 1.25, 6.721], [6.888, 8.104, 7.565], [10.202, 6.834, 11.843], [7.098, 3.296, 5.948], [4.581, 2.198, 6.209], [8.854, 0.055, 7.375], [4.002, 0.51, 14.876], [6.062, 9.173, 11.177], [1.863, 7.658, 7.666], [8.35, 5.071, 11.522], [4.716, 5.262, 10.538], [6.272, 8.277, 12.518], [8.114, 7.74, 5.297], [9.153, 1.262, 23.621], [6.973, 1.238, 18.014], [8.296, 4.682, 19.955], [6.344, 1.259, 23.671], [9.154, 4.764, 23.618], [7.592, 6.61, 18.178], [1.414, 3.01, 21.859], [3.909, 8.26, 23.622], [6.013, 8.51, 16.454], [10.396, 5.814, 18.115], [2.713, 2.856, 15.527], [10.448, 10.008, 23.247], [1.594, 4.486, 15.837], [3.981, 3.167, 19.472], [3.904, 1.266, 23.617], [5.133, 5.055, 19.25], [7.781, 1.261, 22.148], [5.742, 2.728, 18.67], [3.945, 6.51, 21.662], [8.067, 9.971, 17.896], [9.16, 8.262, 23.621], [2.959, 3.018, 17.744], [5.622, -0.085, 18.716], [3.901, 4.764, 23.622], [6.343, 4.76, 23.672], [3.939, 3.017, 21.662], [6.894, 4.554, 18.314], [5.198, 6.511, 23.248], [6.66, 8.516, 18.268], [2.532, 4.762, 22.146], [9.429, 2.764, 19.633], [9.188, 6.682, 19.501], [3.733, 6.551, 19.528], [6.664, 3.011, 21.858], [10.451, 6.511, 23.243], [0.026, -0.125, 17.771], [6.726, 1.316, 16.004], [0.159, 1.141, 19.907], [7.942, 8.358, 20.039], [9.19, 3.01, 21.664], [1.56, 4.784, 17.842], [1.432, 1.203, 18.125], [7.781, 4.761, 22.147], [3.847, 9.864, 19.498], [9.193, 10.009, 21.664], [1.094, 4.761, 23.669], [8.252, 2.891, 17.988], [9.495, 9.958, 19.468], [1.094, 1.26, 23.675], [6.35, 8.262, 23.673], [6.667, 10.01, 21.855], [5.193, 3.011, 23.245], [5.019, 8.036, 19.264], [6.912, 4.609, 16.403], [6.669, 6.512, 21.861], [5.201, 10.009, 23.246], [1.417, 10.011, 21.859], [3.944, 10.008, 21.664], [10.415, 8.207, 19.437], [9.194, 6.512, 21.661], [0.459, 3.162, 18.428], [2.536, 8.262, 22.148], [2.53, 1.261, 22.148], [3.03, 1.342, 19.949], [2.589, 4.718, 19.928], [1.42, 6.513, 21.853], [2.894, 6.301, 17.766], [10.444, 3.01, 23.248], [4.426, 3.628, 15.384], [7.785, 8.261, 22.149], [1.1, 8.259, 23.67], [2.677, 8.251, 20.072], [9.523, 3.545, 15.721], [2.813, 10.223, 17.916], [6.218, 3.199, 15.246], [1.414, 3.746, 11.619], [6.705, 4.149, 13.508], [7.894, 6.82, 15.341], [4.399, 6.288, 15.425], [1.302, 8.255, 16.948], [1.246, 1.579, 16.148], [6.284, 9.133, 13.815], [9.418, 0.118, 15.418], [8.039, 1.221, 19.958], [5.669, 10.139, 15.408]]}, "run_times": ["melt and quench of 2 cells with the learned potential PET-MAD, 64 runs (157 atoms): 2,213 to 6,063 s each on 4 vCPUs (AMD EPYC, Intel Xeon).", "r²SCAN relaxation, 122 runs (157 atoms): 121 to 1,077 s each on 16 vCPUs (AMD EPYC, Intel Xeon).", "HSE06 single point, 4 runs (157 atoms): 434 to 821 s each on 16 vCPUs (AMD EPYC, Intel Xeon)."]}